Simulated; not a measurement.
{"formula": "NiRh2Pt6", "space_group": "C2/m", "property": "relaxed structure and formation energy", "method": {"name": "r²SCAN", "program": "dft", "known_error": "On magnetic metals in our tests, it missed measured formation enthalpies by 0.08 eV per atom and volumes by 2% on average. Its competing phases and elements may have used any of our builds. Put on one zero, their energies agreed within 0.13 meV per atom in nine of ten, but about one magnetic run in fifty ended in another state."}, "notes": ["A learned potential took the relaxation's first steps, and DFT finished it. No distortion of lower symmetry was looked for, except any that an order of spins or orbitals brings, so the crystal may be unstable against one.", "The values with spin–orbit coupling rest on a further run, with no atom moved and the spins started along c. All the others leave it out.", "The hull is built from a list of measured and predicted phases of these elements, in the same method. Most of those were relaxed by a learned potential and then loosely by DFT, which in a few left the potential's cell as it was.", "In our tests the cohesive energies of 22 transition metals missed by 0.4 eV per atom on average, and a compound carries its elements' errors in proportion.", "The states at the Fermi level are averaged over about 0.1 eV.", "A label such as Pt1 counts that element's sites, in the structure's order.", "The formation energy is relative to ferromagnetic fcc Ni, fcc Rh and fcc Pt.", "Our list of phases has no other structure of this formula, so none was compared.", "The magnetic orders were compared without spin–orbit coupling, which is strong on Rh, and can change which is lowest.", "r²SCAN can give a metal moments that are too large, or that the real one lacks, and can choose the wrong order."], "values": {"formation_energy_eV_per_atom": -0.037, "energy_above_hull_meV_per_atom": 24, "cohesive_energy_eV_per_atom": 5.55, "band_gap_eV": 0.0, "states_at_fermi_level_per_eV_per_atom": 1.08, "unenhanced_sommerfeld_coefficient_mJ_per_K2_per_mol_of_atoms": 2.55, "density_g_per_cm3": 18.04, "volume_Å3_per_atom": 14.67, "magnetic_order": "antiferromagnetic", "kind_of_order_is_decided_in_this_method": true, "net_moment_μB_per_formula_unit": 0.0, "formation_energy_with_spin_orbit_eV_per_atom": -0.033, "band_gap_with_spin_orbit_eV": 0.0, "states_at_fermi_level_with_spin_orbit_per_eV_per_atom": 1.1, "dimensions_of_bonding": 3, "is_polar": false, "nearest_neighbours_Å": {"Ni–Pt": 2.64, "Rh–Pt": 2.67}, "neighbours": {"Ni": "6 Pt (4 at 2.64 and 2 at 2.67 Å), 2 Ni at 2.75 Å and 4 Rh at 2.78 Å [cuboctahedron]", "Rh": "6 Pt at 2.67 to 2.74 Å, 4 Rh (2 at 2.72 and 2 at 2.75 Å) and 2 Ni at 2.78 Å [cuboctahedron]", "Pt1": "1 Ni at 2.67 Å, 2 Rh at 2.70 Å and 9 Pt at 2.73 to 2.90 Å [cuboctahedron]", "Pt2": "3 Rh (2 at 2.71 and 1 at 2.74 Å) and 9 Pt at 2.75 to 2.83 Å [cuboctahedron]", "Pt3": "2 Ni at 2.64 Å, 1 Rh at 2.67 Å and 9 Pt at 2.73 to 2.94 Å [cuboctahedron]"}, "lowest_mixture_of_other_formulas": [{"formula": "Ni2Pt7", "space_group": "P-31m", "share_of_atoms": 0.5, "formation_energy_eV_per_atom": -0.093, "structure_is_from": "Alexandria"}, {"formula": "RhPt", "space_group": "I4_1/amd", "share_of_atoms": 0.333, "formation_energy_eV_per_atom": -0.029, "structure_is_from": "Alexandria"}, {"formula": "RhPt2", "space_group": "Immm", "share_of_atoms": 0.167, "formation_energy_eV_per_atom": -0.028, "structure_is_from": "Alexandria"}], "energy_above_that_mixture_meV_per_atom": 24}, "structure": {"cell": {"a": 14.223, "b": 2.75, "c": 8.233, "beta": 124.9}, "sites": [["Ni", "2a", 0, 0, 0], ["Rh", "4i", 0.331, 0, 0.6643], ["Pt", "4i", 0.003, 0, 0.3267], ["Pt", "4i", 0.3323, 0, 0.3331], ["Pt", "4i", 0.3402, 0, 0.9971]], "relaxed_in": "r²SCAN", "before_relaxation": {"source": "a calculated one from the Alexandria database", "space_group": "C2/m", "cell": {"a": 14.312, "b": 2.783, "c": 8.286, "beta": 125.16}, "sites": [["Ni", "2a", 0, 0, 0], ["Rh", "4i", 0.3336, 0, 0.6682], ["Pt", "4i", 0.0024, 0, 0.3276], ["Pt", "4i", 0.3322, 0, 0.3336], ["Pt", "4i", 0.3385, 0, 0.9973]]}}, "run_times": {"relaxation_and_ground_state": ["The learned potential PET-OMat, first guess at the structure, which DFT may not use (9 atoms): 11 s on 4 vCPUs (Intel Xeon).", "r²SCAN single point, 6 runs (9 atoms): from 18 s (81 k-points, spin-polarised) to 1.8 min (240 k-points, spin-polarised, light settings) on 4 vCPUs (Intel Xeon), summing to 6.1 min.", "r²SCAN single point, 17 runs (spin-polarised): from 10 s (9 atoms, 300 k-points, light settings) to 63 s (18 atoms, 324 k-points) on 16 vCPUs, summing to 7.3 min.", "r²SCAN relaxation, 5 runs (spin-polarised): from 29 s (18 atoms, 160 k-points, 6 steps) to 2.0 min (9 atoms, 648 k-points, 4 steps) on 16 vCPUs, summing to 4.6 min.", "r²SCAN single point with band energies (18 atoms, 324 k-points, bands at 214 k-points, spin-polarised): 77 s on 16 vCPUs (AMD EPYC).", "r²SCAN single point with density of states (18 atoms, 90 k-points, 720-point k-mesh for the density of states, spin-polarised): 47 s on 16 vCPUs (AMD EPYC).", "r²SCAN+SOC single point with density of states (18 atoms, 90 k-points, 720-point k-mesh for the density of states): 5.3 min on 16 vCPUs (Intel Xeon).", "Together these used 5.5 vCPU-hours."]}}